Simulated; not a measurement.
{"formula": "Au4ZnGa2", "space_group": "R-3m", "property": "electric field gradients and quadrupole couplings", "method": {"name": "r²SCAN", "program": "dft", "known_error": "These runs use's own PAW data, which differ from the ground state's."}, "notes": ["The gradients are for atoms at rest. Vzz is the tensor's principal value of largest size. A coupling is the size of eQVzz/h, for the isotope's tabulated quadrupole moment Q (Stone, IAEA, INDC(NDS)-0833, 2021). A site's number counts its element's sites in the structure's order.", "Spin–orbit coupling is left out, which can move the gradients at and beside Au. In our tests it moved some heavy elements' by next to nothing, and Bi's in Bi₂Se₃ by over half."], "caution": "Some of these results are doubtful; see the notes after them.", "structure": {"cell": {"a": 4.407, "c": 21.755}, "sites": [["Au", "6c", 0, 0, 0.1244], ["Au", "6c", 0, 0, 0.3763], ["Zn", "3a", 0, 0, 0], ["Ga", "6c", 0, 0, 0.244]], "relaxed_in": "r²SCAN", "starting_structure": "a calculated one from the Alexandria database"}, "values": {"sites": {"Au1": {"Vzz_1e21_V_per_m2": -4.6, "asymmetry": 0.0, "Vzz_axis": "along c (along its bonds to Ga and Zn)", "isotope": "197Au", "quadrupole_coupling_size_MHz": 60.9, "highest_NQR_line_MHz": 30.4}, "Au2": {"Vzz_1e21_V_per_m2": 5.42, "asymmetry": 0.0, "Vzz_axis": "along c (towards a neighbouring Ga)", "isotope": "197Au", "quadrupole_coupling_size_MHz": 71.6, "highest_NQR_line_MHz": 35.8}, "Zn": {"Vzz_1e21_V_per_m2": null}, "Ga": {"Vzz_1e21_V_per_m2": 1.03, "asymmetry": 0.0, "isotope": "69Ga", "quadrupole_coupling_size_MHz": 4.27, "highest_NQR_line_MHz": 2.14}}}, "ground_state": {"method": "r²SCAN", "program": "dft", "energy_above_hull_meV_per_atom": 74, "magnetic_order": "none"}, "notes_on_the_results": {"notes": ["In 10²¹ V/m², Vzz comes out as −0.13 (asymmetry 0.00) at Zn. That isn't given as a value, since it changes much with the k-points.", "By Löwdin's projections in the DFT code, Au1's d orbitals hold 9.67 electrons, and dxy + dx²−y² − (dxz + dyz)/2 − dz² is +0.02, with z along the axis of Vzz; Au2's d orbitals hold 9.69 electrons, and dxy + dx²−y² − (dxz + dyz)/2 − dz² is −0.03, with z along the axis of Vzz. These counts move charge from anions to cations, so they compare only between sites with like neighbours, and to about 0.03 electron. A positive imbalance makes Vzz more positive, but uneven p orbitals, which aren't counted, often outweigh it.", "The gradient at Au1 and Au2 is less sure than the known error says. Those of linear gold(I) were 11 to 38% too small, and those of square-planar gold(III) up to 1.9 mm/s off, most of all where the measured one is near zero.", "At Ga, a coarser mesh of k-points may change the gradient by up to a quarter, or by 0.04 × 10²¹ V/m² where it is small."]}, "run_times": {"this_property": ["r²SCAN single point with electric field gradients (7 atoms, 4,000 k-points): 63 s on 4 vCPUs (Intel Xeon).", "r²SCAN single point with electric field gradients on a coarser k-mesh as a check (7 atoms, 1,728 k-points): 43 s on 4 vCPUs (Intel Xeon).", "r²SCAN single point (7 atoms, 864 k-points): 21 s on 4 vCPUs (AMD EPYC).", "Together these used 8.5 vCPU-minutes."]}}